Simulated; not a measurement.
{"formula": "BiCu3S3", "space_group": "P2_12_12_1", "property": "the band gap in LAK, TASK, mTASK or HLE17, semilocal stand-ins for a hybrid", "method": {"name": "a meta-GGA made for gaps, starting from the crystal as relaxed in r²SCAN", "program": "VASP 6.6.1", "settings": {"functional": "HLE17"}, "run_in": "HLE17", "in_general": "Each meta-GGA is self-consistent on the ground state's structure and magnetic order, without spin–orbit coupling. In our tests against measured gaps, mean errors for s–p semiconductors and wide-gap insulators were: TASK +0.1 and −0.5 eV, mTASK +0.4 and +0.5, LAK −0.2 and −2.4, HLE17 −0.3 and −1.7, and r²SCAN −0.6 and −2.5. All were low for oxides with empty d shells, and TASK averaged −0.7 in oxides and fluorides. VASP gives the levels, and our own scripts find the band edges. Any check in GPAW calls Libxc through a wrapper of our own for LAK and HLE17, and makes some of its PAW files afresh.", "caveats": ["HLE17's authors scaled its exchange and correlation empirically, partly to match semiconductors' measured band gaps, and this crystal may have been among those used."]}, "values": {"band_gap_in_HLE17_in_eV": 1.27, "excess_of_the_least_direct_gap_over_the_band_gap_in_HLE17_in_eV": 0.15}, "structure": {"cell": {"a": 6.659, "b": 7.73, "c": 10.46}, "sites": [["Bi", "4a", 0.1232, 0.1961, 0.263], ["Cu", "4a", 0.0256, 0.5599, 0.5417], ["Cu", "4a", 0.0645, 0.1734, 0.5962], ["Cu", "4a", 0.1282, 0.3637, 0.9145], ["S", "4a", 0.0932, 0.8088, 0.4271], ["S", "4a", 0.1019, 0.8271, 0.0585], ["S", "4a", 0.118, 0.5514, 0.7491]], "relaxed_in": "r²SCAN", "starting_structure": "a measured one from the Crystallography Open Database"}, "notes_on_the_results": {"notes": ["Band gap in HLE17, by VASP, on the structure that r²SCAN gave: 1.27 eV, indirect, from Γ to the zone-boundary point k = (0.5, 0, 0.5). The least direct gap is 1.42 eV, at a point near k = (0, 0.18, 0). Here k is in the reciprocal axes of the conventional cell.", "Band gap in r²SCAN itself, by our DFT code in the ground state: 1.00 eV, indirect, from Γ to a point near k = (0.5, 0.12, 0.5)."]}, "run_times": {"this_calculation": ["VASP, HLE17 ground state and band-edge search (28 atoms, 36 k-points): 58 min on 16 vCPUs (AMD EPYC)."]}}